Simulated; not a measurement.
{"formula": "Sc8MnAl2", "space_group": "Immm", "property": "relaxed structure and formation energy", "method": {"name": "r²SCAN", "program": "dft", "known_error": "On magnetic metals in our tests, it missed measured formation enthalpies by 0.08 eV per atom and volumes by 2% on average. Its competing phases and elements may have used any of our builds. Put on one zero, their energies agreed within 0.13 meV per atom in nine of ten, but about one magnetic run in fifty ended in another state."}, "notes": ["A learned potential took the relaxation's first steps, and DFT finished it. No distortion of lower symmetry was looked for, except any that an order of spins or orbitals brings, so the crystal may be unstable against one.", "The hull is built from a list of measured and predicted phases of these elements, in the same method. Most of those were relaxed by a learned potential and then loosely by DFT, which in a few left the potential's cell as it was.", "In our tests the cohesive energies of 22 transition metals missed by 0.4 eV per atom on average, and a compound carries its elements' errors in proportion.", "The states at the Fermi level are averaged over about 0.1 eV.", "A label such as Sc1 counts that element's sites, in the structure's order.", "The formation energy is relative to hcp Sc (ferromagnetic in r²SCAN, unlike the real metal; the moments lower that metal by about 40 meV per Sc atom), antiferromagnetic δ-Mn (lower in r²SCAN than its usual form) and fcc Al.", "Our list of phases has no other structure of this formula, so none was compared.", "r²SCAN can give a metal moments that are too large, or that the real one lacks, and can choose the wrong order."], "caution": "Some of these results are doubtful; see the notes after them.", "values": {"formation_energy_eV_per_atom": -0.154, "energy_above_hull_meV_per_atom": 79, "cohesive_energy_eV_per_atom": 4.03, "band_gap_eV": 0.0, "states_at_fermi_level_per_eV_per_atom": 0.77, "unenhanced_sommerfeld_coefficient_mJ_per_K2_per_mol_of_atoms": 1.81, "density_g_per_cm3": 3.25, "volume_Å3_per_atom": 21.76, "magnetic_order": "ferrimagnetic", "kind_of_order_is_decided_in_this_method": false, "net_moment_μB_per_formula_unit": 1.97, "dimensions_of_bonding": 3, "is_polar": false, "nearest_neighbours_Å": {"Sc–Mn": 2.62, "Sc–Al": 3.03, "Sc–Sc": 3.03}, "neighbours": {"Sc1": "2 Mn at 3.03 Å, 8 Sc at 3.13 to 3.46 Å and 2 Al at 3.14 Å", "Sc2": "8 Sc (2 at 3.08, 4 at 3.17 and 2 at 3.19 Å) and 4 Al (2 at 3.11 and 2 at 3.31 Å)", "Sc3": "1 Mn at 2.62 Å, 3 Al (2 at 3.03 and 1 at 3.20 Å) and 7 Sc (6 at 3.03 to 3.17 and 1 at 3.59 Å)", "Mn": "8 Sc (4 at 2.62 and 4 at 3.03 Å) [distorted cube]", "Al": "12 Sc at 3.03 to 3.31 Å [anticuboctahedron]"}, "lowest_mixture_of_other_formulas": [{"formula": "Sc3Al", "space_group": "P6_3/mmc", "share_of_atoms": 0.727, "formation_energy_eV_per_atom": -0.295, "structure_is_from": "the Materials Project"}, {"formula": "ScMn2", "space_group": "Fd-3m", "share_of_atoms": 0.136, "formation_energy_eV_per_atom": -0.138, "structure_is_by_analogy": true}, {"formula": "Sc", "share_of_atoms": 0.136}], "energy_above_that_mixture_meV_per_atom": 79}, "structure": {"cell": {"a": 4.979, "b": 6.625, "c": 14.513}, "sites": [["Sc", "4g", 0, 0.2613, 0], ["Sc", "4i", 0, 0, 0.1845], ["Sc", "8l", 0, 0.2287, 0.3691], ["Mn", "2b", 0, 0.5, 0.5], ["Al", "4j", 0.5, 0, 0.313]], "relaxed_in": "r²SCAN", "before_relaxation": {"source": "a calculated one from the Alexandria database", "space_group": "Immm", "cell": {"a": 5.042, "b": 6.359, "c": 14.491}, "sites": [["Sc", "4g", 0, 0.2438, 0], ["Sc", "4i", 0, 0, 0.1914], ["Sc", "8l", 0, 0.2398, 0.3752], ["Mn", "2b", 0, 0.5, 0.5], ["Al", "4j", 0.5, 0, 0.3141]]}}, "notes_on_the_results": {"notes": ["The magnetic order is undecided, since the lowest states are too close to rank with confidence."]}, "run_times": {"relaxation_and_ground_state": ["The learned potential PET-OMat, first guess at the structure, which DFT may not use (11 atoms): 9 s on 4 vCPUs (AMD EPYC).", "r²SCAN single point, 2 runs (11 atoms, spin-polarised): 85 s (48 k-points) and 3.8 min (144 k-points, light settings) on 4 vCPUs (AMD EPYC).", "r²SCAN relaxation, 7 runs: from 16 s (11 atoms, 200 k-points, 5 steps) to 78 s (22 atoms, 100 k-points, spin-polarised, 6 steps) on 16 vCPUs (AMD EPYC), summing to 6.0 min.", "r²SCAN single point, 40 runs (11 atoms, 144 k-points, light settings): from 9 s to 48 s (spin-polarised) on 4 vCPUs (AMD EPYC), summing to 20 min.", "r²SCAN single point, 74 runs: from 9 s (11 atoms, 144 k-points, spin-polarised, light settings) to 92 s (44 atoms, 80 k-points, spin-polarised, light settings) on 16 vCPUs (AMD EPYC), summing to 27 min.", "r²SCAN single point with band energies (11 atoms, 480 k-points, bands at 171 k-points, spin-polarised): 33 s on 16 vCPUs (AMD EPYC).", "Together these used 11 vCPU-hours."]}}